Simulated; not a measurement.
{"formula": "MgTiRh", "space_group": "P4/nmm", "property": "optical response and colour of a metal", "method": {"name": "r²SCAN", "program": "dft", "known_error": "In our tests on 21 metals, its reflectance near 633 nm missed the measured one by 4 percentage points in the median, but by 19 to 28 in copper, TiN and AuAl₂, and in an earlier test by 38 in VN."}, "notes": ["The spectrum is that of independent particles, without local fields or spin–orbit coupling. The free electrons' damping isn't calculated, but taken as 0.1 eV. The transitions between bands are smeared by 0.1 eV, and their lifetimes, which would smooth peaks and dips, are left out.", "A reflectance is a flat surface's at normal incidence, and the colour is that of its mirror reflection in daylight. They and ε are means over polarisations. The film is free-standing and has that mean ε, and the sunlight is AM1.5G. The sphere is far smaller than the wavelength, and a value for a range is a mean over photon energy.", "The lowest plasmon is taken as the first energy at which ε₁ rises through zero with an ε₂ under 2, or under 5 if that zero is sharp. The strongest peak of energy loss can lie far higher. Over 8 eV ε₁ often grazes zero, so the plasmon can be many eV wide, and another zero could have counted. Its energy hasn't been tested against measurement."], "values": {"unscreened_plasma_energy_of_free_electrons_eV": 3.27, "least_unscreened_plasma_energy_over_polarisations_eV": 2.21, "polarisation_of_plasmon_and_onset": "across c", "lowest_plasmon_eV": 10.75, "interband_onset_eV": null, "reflectance_percent": {"450 nm": 57, "550 nm": 59, "633 nm": 63, "650 nm": 62}, "permittivity_at_633_nm": {"ε1": -3.2, "ε2": 32}, "interband_ε2": {"0.5 eV": 46, "0.75 eV": 44, "1 eV": 37, "1.25 eV": 31, "1.5 eV": 33, "2 eV": 31, "3 eV": 14, "5 eV": 8.4}, "plasmonic_quality_−ε1/ε2_at_633_nm": 0.1, "colour_CIELAB": {"L*": 82, "a*": 1, "b*": 3, "C*": 3}, "sunlight_absorbed_by_an_opaque_piece_percent": 41, "daylight_through_a_10_nm_film_percent": 17, "width_of_hyperbolic_range_eV": 0.0, "absorption_of_a_small_sphere_in_water_um2_per_um3": {"400 to 700 nm": 14, "700 to 1350 nm": 3.8}, "mean_interband_ε2_from_800_to_2500_nm": 38}, "structure": {"origin_choice": 2, "cell": {"a": 3.098, "c": 10.151}, "sites": [["Mg", "2c", 0.25, 0.25, 0.1096], ["Ti", "2c", 0.25, 0.25, 0.4112], ["Rh", "2c", 0.25, 0.25, 0.7247]], "relaxed_in": "r²SCAN", "starting_structure": "a calculated one from the Open Quantum Materials Database"}, "ground_state": {"method": "r²SCAN", "program": "dft", "energy_above_hull_meV_per_atom": 0, "magnetic_order": "none"}, "notes_on_the_results": {"notes": ["The free electrons' plasma energy is 3.27 eV (3.7 across c and 2.2 along c). The plasmon is given for light polarised across c, where the crystal conducts best. That polarisation's ε₁ first rises through zero at 0.52 eV, but with an ε₂ of 62 that is too damped to count as a plasmon. The lowest zero that is sharp, or has little loss, is the plasmon at 10.75 eV.", "Up to 8 eV, the mean ε₂ of the transitions between bands has local peaks of 49 at 0.6 eV and 36 at 1.8 eV. For light polarised across c, the ε₂ of the transitions between bands is already over 1 at 0.3 eV, the lowest energy that is looked at, so no onset is given. A clear window, in which it stays under 1 just above the plasmon, is looked for only where the plasmon lies under 5 eV.", "At 633 nm, depending on the polarisation, it reflects 61% across c and 66% along c, a contrast of 5 points.", "The absorption of a small sphere of it in water has no strong, clear peak between 0.5 and 5 eV, but rises to 62 μm² per μm³ by 5 eV. The sphere's plasmon needs ε₁ near −3.5 and a small ε₂.", "From 0.3 eV, the lowest energy that is looked at, to 0.52 eV, ε₁ is negative for one polarisation and positive for another, and that is the widest of several such stretches. But to count as hyperbolic it has to be larger in size than ε₂ in both, and no such range is 0.05 eV wide. Within that stretch it comes nearest at 0.35 eV, where ε is −34 + 72i across c and 19 + 39i along c."]}, "run_times": {"this_property": ["r²SCAN single point with independent-particle optics (6 atoms, 588 k-points, 50 empty bands): 11 min on 4 vCPUs (AMD EPYC)."]}}